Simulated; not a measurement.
{"formula": "In3Sn2Bi2", "space_group": "Immm", "property": "Bader charges", "method": {"name": "r²SCAN+rVV10, with Bader's analysis of the density", "program": "our DFT code", "known_error": "In our tests on over 100 crystals, our DFT code's and VASP's mean charges of an element differed by 0.01 e in the median, and by about 0.3 e at most, in perchlorates, where our DFT code's match a calculation with all the electrons."}, "notes": ["A Bader charge is not an oxidation state: in a salt it's usually smaller, and in an alloy it also counts how the atoms share the space.", "Our own script averages the atoms' charges, and gives any maximum of the density on a bond between two like atoms of a non-metal or metalloid to those atoms.", "Electrons between the atoms, as in an electride, count as an atom's unless the density has a maximum there.", "The values leave out spin–orbit coupling."], "values": {"mean_charges_e": {"In": 0.16, "Sn": -0.06, "Bi": -0.18}, "mean_basin_volumes_Å3": {"In": 26.5, "Sn": 28.3, "Bi": 31.4}}, "structure": {"cell": {"a": 3.278, "b": 5.383, "c": 22.522}, "sites": [["In", "2a", 0, 0, 0], ["In", "4j", 0.5, 0, 0.2934], ["Sn", "4i", 0, 0, 0.4327], ["Bi", "4j", 0.5, 0, 0.1476]], "relaxed_in": "r²SCAN+rVV10", "starting_structure": "a calculated one from the Alexandria database"}, "ground_state": {"method": "r²SCAN+rVV10", "program": "our DFT code", "energy_above_hull_meV_per_atom": 111, "magnetic_order": "none"}, "run_times": {"this_property": ["Our DFT code, r²SCAN+rVV10 single point with Bader charges (7 atoms, 405 k-points): 29 s on 4 vCPUs (AMD EPYC)."]}}